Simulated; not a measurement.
{"formula": "EuOsSi", "space_group": "P4/nmm", "property": "relaxed structure and formation energy", "method": {"name": "r²SCAN", "program": "dft", "known_error": "On alloys and other crystals with few anions or none in our tests, it missed measured formation enthalpies by 0.05 eV per atom and volumes by 1.5% on average. Its competing phases and elements may have used any of our builds. Put on one zero, their energies agreed within 0.13 meV per atom in nine of ten, but about one magnetic run in fifty ended in another state."}, "notes": ["A learned potential took the relaxation's first steps, and DFT finished it. No distortion of lower symmetry was looked for, except any that an order of spins or orbitals brings, so the crystal may be unstable against one.", "The values with spin–orbit coupling rest on a further run, with no atom moved and the spins started along c. All the others leave it out.", "The hull is built from a list of measured and predicted phases of these elements, in the same method. Most of those were relaxed by a learned potential and then loosely by DFT, which in a few left the potential's cell as it was.", "In our tests the cohesive energies of 22 transition metals missed by 0.4 eV per atom on average, and a compound carries its elements' errors in proportion.", "The states at the Fermi level are averaged over about 0.1 eV.", "Our list of phases has no other structure of this formula, so none was compared.", "r²SCAN puts Eu's filled 4f levels too high, which narrows the gap of a compound of divalent Eu or closes it, and its volume can be 5% too small.", "r²SCAN can choose the wrong magnetic order in a metal."], "values": {"formation_energy_eV_per_atom": -0.564, "energy_above_hull_meV_per_atom": 0, "cohesive_energy_eV_per_atom": 5.55, "band_gap_eV": 0.0, "states_at_fermi_level_per_eV_per_atom": 0.83, "unenhanced_sommerfeld_coefficient_mJ_per_K2_per_mol_of_atoms": 1.96, "density_g_per_cm3": 9.76, "volume_Å3_per_atom": 21.0, "magnetic_order": "ferromagnetic", "kind_of_order_is_decided_in_this_method": true, "net_moment_μB_per_formula_unit": 7.08, "formation_energy_with_spin_orbit_eV_per_atom": -0.561, "band_gap_with_spin_orbit_eV": 0.0, "states_at_fermi_level_with_spin_orbit_per_eV_per_atom": 0.87, "dimensions_of_bonding": 3, "is_polar": false, "nearest_neighbours_Å": {"Os–Si": 2.41, "Eu–Os": 3.12}, "neighbours": {"Eu": "4 Os at 3.12 Å, 6 Si (4 at 3.20, 1 at 3.45 and 1 at 3.57 Å) and 4 Eu at 3.86 Å", "Os": "4 Si at 2.41 Å, 4 Os at 3.00 Å and 4 Eu at 3.12 Å", "Si": "4 Os at 2.41 Å and 6 Eu (4 at 3.20, 1 at 3.45 and 1 at 3.57 Å)"}, "shortest_distances_of_other_pairs_Å": {"Si–Si": 3.78}, "lowest_mixture_of_other_formulas": [{"formula": "EuOs2Si2", "space_group": "I4/mmm", "share_of_atoms": 0.556, "formation_energy_eV_per_atom": -0.634, "structure_is_by_analogy": true}, {"formula": "Eu2Si", "space_group": "Pnma", "share_of_atoms": 0.333, "formation_energy_eV_per_atom": -0.529, "structure_is_from": "the Materials Project"}, {"formula": "Os", "share_of_atoms": 0.111}], "energy_above_that_mixture_meV_per_atom": -36}, "structure": {"origin_choice": 2, "cell": {"a": 4.237, "c": 7.018}, "sites": [["Eu", "2c", 0.25, 0.25, 0.3263], ["Os", "2a", 0.75, 0.25, 0], ["Si", "2c", 0.25, 0.25, 0.8354]], "relaxed_in": "r²SCAN", "before_relaxation": {"source": "a calculated one, made by putting other elements into a structure from the Materials Project or the Crystallography Open Database and relaxing it with the learned potential PET-OMat", "space_group": "P4/nmm", "origin_choice": 2, "cell": {"a": 4.239, "c": 7.151}, "sites": [["Eu", "2c", 0.25, 0.25, 0.3242], ["Os", "2a", 0.75, 0.25, 0], ["Si", "2c", 0.25, 0.25, 0.8345]]}}, "notes_on_the_results": {"notes": ["The formation energy is relative to distorted bcc Eu (antiferromagnetic in r²SCAN), hcp Os and diamond Si.", "The relaxed crystal is itself among the listed phases, one built by analogy with a form of CeOsSi."]}, "run_times": {"relaxation_and_ground_state": ["The learned potential PET-OMat, first guess at the structure, which DFT may not use (6 atoms): 8 s on 4 vCPUs (Intel Xeon).", "r²SCAN single point, 11 runs (spin-polarised): from 11 s (6 atoms, 64 k-points) to 36 s (6 atoms, 720 k-points) on 4 vCPUs (Intel Xeon), summing to 4.5 min.", "r²SCAN single point, 4 runs (spin-polarised): from 5 s (12 atoms, 144 k-points, light settings) to 61 s (24 atoms, 90 k-points, light settings) on 16 vCPUs, summing to 80 s.", "r²SCAN relaxation, 2 runs (spin-polarised, 6 steps): 10 s (12 atoms, 243 k-points) and 13 s (6 atoms, 294 k-points) on 16 vCPUs.", "r²SCAN single point with band energies (6 atoms, 720 k-points, bands at 179 k-points, spin-polarised): 17 s on 16 vCPUs (Intel Xeon).", "r²SCAN single point with density of states (6 atoms, 144 k-points, 1,152-point k-mesh for the density of states, spin-polarised): 32 s on 4 vCPUs (Intel Xeon).", "r²SCAN+SOC single point with density of states (6 atoms, 144 k-points, 1,152-point k-mesh for the density of states): 34 s on 16 vCPUs (Intel Xeon).", "Together these used 62 vCPU-minutes."]}}